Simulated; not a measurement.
{"series": "The Σ3 (33-1)/(1 1 13)[1-10] asymmetric tilt boundary in fcc crystals", "what_changes": "the crystal", "about": "These values are gathered from the members' own records, and the series may have further members that aren't given here. A pair of members is compared in the methods that have both. The methods disagree on it if two put it in opposite orders, each by more than any stated margin, and it's otherwise too close to tell if one is within that margin. Signs are counted likewise. A percentage is null where the mean size is within the margin. Agreement between methods doesn't show that they're right.", "quantities": [{"quantity": "the boundary's energy, in J/m²", "methods_and_checks": ["DFT at 0 K in the DFT code, on the lowest form that a search with potentials found, but for any that was set aside. r²SCAN relaxed it, and PBEsol and RPBE are single points, scaled to their own bulk volumes. The parted faces keep the boundary's repeat, with no larger reconstruction, and may keep part of the boundary. This sort missed its lab check, of clean boundaries in metals. The median of three of our higher-energy boundaries stood for a polycrystal. The energies were measured hot, and ours are at 0 K. Works of separation are unchecked."], "members": [{"member": "Al", "note": "Few or none of the search's random starts led straight to this form, so a lower one may well exist. ", "r²SCAN": 0.44, "PBEsol": 0.357, "RPBE": 0.319}, {"member": "Cu", "r²SCAN": 0.575, "PBEsol": 0.594, "RPBE": 0.467}, {"member": "Ir", "r²SCAN": 1.327, "PBEsol": 1.416, "RPBE": 1.203}, {"member": "Rh", "r²SCAN": 1.105, "PBEsol": 1.207, "RPBE": 0.987}], "agreement": {"margin": 0.02, "all methods": {"on_each_member's_sign": {"agree": 4, "disagree": 0}, "on_each_pair's_order": {"agree": 6, "disagree": 0}}, "PBEsol against r²SCAN": {"on_each_member's_sign": {"agree": 4, "disagree": 0}, "on_each_pair's_order": {"agree": 6, "disagree": 0}, "mean_difference": 0.0318, "mean_absolute_difference_as_percent_of_the_mean_size": 8.5, "mean_absolute_difference_in_changes_between_members_as_percent_of_their_mean_size": 19.6}, "RPBE against r²SCAN": {"on_each_member's_sign": {"agree": 4, "disagree": 0}, "on_each_pair's_order": {"agree": 6, "disagree": 0}, "mean_difference": -0.118, "mean_absolute_difference_as_percent_of_the_mean_size": 13.7, "mean_absolute_difference_in_changes_between_members_as_percent_of_their_mean_size": 1.6}}}, {"quantity": "the work of separation, in J/m²", "methods_and_checks": ["DFT at 0 K in the DFT code, on the lowest form that a search with potentials found, but for any that was set aside. r²SCAN relaxed it, and PBEsol and RPBE are single points, scaled to their own bulk volumes. The parted faces keep the boundary's repeat, with no larger reconstruction, and may keep part of the boundary. This sort missed its lab check, of clean boundaries in metals. The median of three of our higher-energy boundaries stood for a polycrystal. The energies were measured hot, and ours are at 0 K. Works of separation are unchecked."], "members": [{"member": "Al", "note": "Few or none of the search's random starts led straight to this form, so a lower one may well exist. ", "r²SCAN": 1.86, "PBEsol": 1.99, "RPBE": 1.53}, {"member": "Cu", "r²SCAN": 3.09, "PBEsol": 3.26, "RPBE": 2.18}, {"member": "Ir", "r²SCAN": 5.14, "PBEsol": 5.5, "RPBE": 4.22}, {"member": "Rh", "r²SCAN": 4.47, "PBEsol": 4.87, "RPBE": 3.59}], "agreement": {"margin": 0.04, "all methods": {"on_each_member's_sign": {"agree": 4, "disagree": 0}, "on_each_pair's_order": {"agree": 6, "disagree": 0}}, "PBEsol against r²SCAN": {"on_each_member's_sign": {"agree": 4, "disagree": 0}, "on_each_pair's_order": {"agree": 6, "disagree": 0}, "mean_difference": 0.265, "mean_absolute_difference_as_percent_of_the_mean_size": 7.3, "mean_absolute_difference_in_changes_between_members_as_percent_of_their_mean_size": 8.9}, "RPBE against r²SCAN": {"on_each_member's_sign": {"agree": 4, "disagree": 0}, "on_each_pair's_order": {"agree": 6, "disagree": 0}, "mean_difference": -0.76, "mean_absolute_difference_as_percent_of_the_mean_size": 20.9, "mean_absolute_difference_in_changes_between_members_as_percent_of_their_mean_size": 16.0}}}, {"quantity": "the excess volume, in Å³/Å²", "methods_and_checks": ["DFT at 0 K in the DFT code, on the lowest form that a search with potentials found, but for any that was set aside. r²SCAN relaxed it, and PBEsol and RPBE are single points, scaled to their own bulk volumes. The parted faces keep the boundary's repeat, with no larger reconstruction, and may keep part of the boundary. This sort missed its lab check, of clean boundaries in metals. The median of three of our higher-energy boundaries stood for a polycrystal. The energies were measured hot, and ours are at 0 K. Works of separation are unchecked."], "members": [{"member": "Al", "note": "Few or none of the search's random starts led straight to this form, so a lower one may well exist. ", "r²SCAN": 0.27}, {"member": "Cu", "r²SCAN": 0.12}, {"member": "Ir", "r²SCAN": 0.2}, {"member": "Rh", "r²SCAN": 0.2}]}]}